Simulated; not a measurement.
{"formula": "Ca4IrGa", "space_group": "C2/c", "property": "surface energy and work function", "of": {"face": "(1 1 -1)", "termination": "Ca, with Ca at 0.98 Å and Ir at 1.17 Å beneath it as cut"}, "method": {"name": "r²SCAN on a slab", "program": "dft", "known_error": "In our r²SCAN tests, work functions were 0.2 eV too low on average and up to 0.7 (37 faces of 16 crystals), and five elements' mean surface energies within 21% of measurement; compounds' are untested."}, "notes": ["The surface stress is rough: in our test on one face of a metal, it went from 0.8 to 1.9 N/m with the mesh and the thickness.", "The cut breaks 19.3 Ca–Ca (3.55 to 3.82 Å), 6.4 Ca–Ir (2.92 to 2.96 Å), 3.2 Ca–Ga (3.25 Å) and 1.6 Ir–Ir (3.08 Å) bonds per nm², for the two new faces together.", "The slab is bare and stoichiometric. A learned potential (PET-OMat) chose its cut and starting positions, from which r²SCAN relaxed it. A reconstruction may have been missed, and no other thickness was tried.", "The values leave out spin–orbit coupling."], "structure": {"cell": {"a": 9.097, "b": 13.551, "c": 6.167, "beta": 116.58}, "sites": [["Ca", "8f", 0.1175, 0.1703, 0.0758], ["Ca", "8f", 0.2108, 0.4349, 0.3094], ["Ir", "4e", 0, 0.002, 0.25], ["Ga", "4e", 0, 0.6347, 0.25]], "relaxed_in": "r²SCAN", "starting_structure": "a calculated one from the Alexandria database", "slab": {"atoms": 24, "thickness_A": 10.9, "surface_cell": {"a": 8.16, "b": 8.4, "gamma": 65.1}}}, "values": {"surface_energy_J_per_m2": 0.72, "work_function_eV": 2.8, "tensile_surface_stress_averaged_over_directions_N_per_m": -0.4, "outer_atoms_move_out_from_slab_middle_A": {"Ca": -0.52}}, "ground_state": {"method": "r²SCAN", "program": "dft", "energy_above_hull_meV_per_atom": 26, "magnetic_order": "none"}, "run_times": {"this_property": ["The learned potential PET-OMat, first guess at the structure, which DFT may not use (12 atoms): 7 s on 4 vCPUs (AMD EPYC).", "The learned potential PET-OMat, screening and relaxations of candidate slabs, 3 runs (at most 112 atoms): from 50 s (1 face) to 5.7 min (16 faces) on 16 vCPUs (AMD EPYC), summing to 7.9 min.", "r²SCAN relaxation in a fixed cell, 3 runs (24 atoms, cell with vacuum): from 38 s (30 k-points, 5 steps) to 80 s (30 k-points, 6 steps) on 16 vCPUs (Intel Xeon), summing to 2.8 min.", "r²SCAN single point, 6 runs: from 47 s (24 atoms, 63 k-points, cell with vacuum) to 2.0 min (12 atoms, 630 k-points) on 16 vCPUs (Intel Xeon), summing to 6.8 min.", "Together these used 4.7 vCPU-hours.", "These runs were for 3 cuts of its faces together."]}}